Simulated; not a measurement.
{"material": "amorphous SiO₂/largely crystalline HfO₂ with an oxide layer of 75% Zr and 25% Nd", "family": "dipole layers between amorphous silica and largely crystalline hafnia", "design": {"dopant": "Zr", "codopant": "Nd", "share": 25}, "added_cations_1e14_per_cm2": {"Nd": 1.81, "Zr": 5.44}, "method": "Learned potentials made this structure. NEP89 quenched the two films, and PET-MAD relaxed them, and then, with every mass set to 25 u, melted the middle of the stack at 5000 K, held it at 3200 K for 4.5 ps, cooled it to 1400 K in 9 ps and then to 100 K, and relaxed it. r²SCAN in our DFT code at 500 eV (PAW, Γ point, dipole correction) then relaxed it for up to 12 steps, towards 0.12 eV/Å. Atoms tagged 0 stayed where the potentials put them, and those tagged 2 moved as one body. The undoped stacks' and crystalline oxides' values were calculated beforehand in our DFT code, with the same PAW files. A threshold shift is the vacuum step of a blank, which is the same stack with a layer of HfO₂, less this stack's. The learned potential is poor for open 4f shells, so it melted La in place of Nd, and only the DFT relaxation tells the two apart. There Nd is trivalent, with its 4f electrons held in the core, so their levels are left out of the gap.", "check_against_measurements": "This method missed its check: for six elements, differences between mean shifts were 0.32 V off, where 0.25 was allowed and predicting no change gives 0.44. That supports a large change's direction, and not its size. The other quantities are unchecked. No measured shift was compared for Nd. No measured shift was compared for Zr.", "limits": "There is no silicon channel, gate metal or fixed charge, and the layer was put at the interface by hand. The potentials have no explicit long-range electrostatics. PET-MAD's energies favour large dipoles more than r²SCAN's do, so it probably exaggerates differences between layers. The slab's free faces can set its gap. The melt's height is fixed by an assumed volume for each oxide, which the added thickness mostly repeats.", "note": "This is one small glass. Its step scatters from glass to glass by 0.6 to 1.2 V, depending on the layer, so only the mean of many is a prediction. A state's shares are as our DFT code divides it among the atoms, and another division would give other shares.", "caution": "Some of these results are doubtful; see the notes after them.", "zero_of_the_shifts": "The blank only adds HfO₂ to HfO₂, which should shift nothing, yet its vacuum step lies 0.26 ± 0.05 V from that of the stack with no layer, for an unknown cause. So the zero of these shifts is unsure by about that much, and those from the blank were mostly more negative than the measured ones. This layer's mean shift is negative from the blank and positive from the stack with no layer, so the calculation doesn't show which way it moves a threshold.", "threshold_shift_of_all_cells_V": {"mean": -0.208, "standard_error": 0.073, "cells": 128, "mean_from_the_stack_with_no_layer": 0.056}, "r2SCAN": {"vacuum_step_hafnia_less_silica_eV": -2.791, "slab_gap_eV": 3.397, "highest_filled_state_shares": {"O": 0.95, "Si": 0.02, "Hf": 0.0, "Nd": 0.03, "Zr": 0.0}, "lowest_empty_state_shares": {"O": 0.38, "Si": 0.0, "Hf": 0.48, "Nd": 0.0, "Zr": 0.14}, "threshold_shift_V": 1.111, "largest_force_left_eV_per_angstrom": 0.109, "dopants": {"Nd": {"effective_coordination_number": 3.51, "oxygen_bond_angstrom": 2.26, "share_of_its_oxygens_on_Si": 1.0, "share_of_its_oxygens_on_Hf": 0.17}, "Zr": {"effective_coordination_number": 5.41, "oxygen_bond_angstrom": 2.079, "share_of_its_oxygens_on_Si": 0.26, "share_of_its_oxygens_on_Hf": 0.74}}, "Si_O_Si_bridges": 41, "oxygens_on_one_Si": 14, "O_O_bonds": 0}, "structure_from_the_learned_potentials": {"cell_angstrom": [10.5, 10.5, 30.0], "elements": "O O Si O O Si O Si Si O O O Si O O O O O O O O O O Si O O O O O Si Si O Si Si O O O O Si O O O O Si Si O Si Si Si O O Si Si O Si O O O Si O O O Si O Si O O Si O O O Si O O Hf O O O Hf O Hf O O O O O O Hf O O Hf O O O O O Hf O Hf O Hf O Hf O Hf Hf O Hf Hf Hf O Hf O O Hf O O Hf O Hf O Hf O O O O O O O O Hf Hf O Hf O O O O Hf O Hf O O O O O O Nd O O O O Nd O Zr O Zr O O O Zr Zr O O Zr Zr O", "tags": "10111001000001111011110001100110010111100010001010000010110100100001101012122121121112211211112112221122221222212121212211221221111211122221121211111111111111111111111", "positions_angstrom": [[6.757, 7.188, 11.601], [4.267, 9.809, 9.099], [8.646, 10.138, 12.853], [10.251, 2.706, 14.096], [9.795, 0.697, 12.413], [1.011, 0.326, 7.052], [6.202, 9.382, 7.179], [5.961, 3.584, 14.974], [4.406, 6.244, 7.521], [1.91, 1.123, 5.951], [3.037, 5.492, 7.912], [6.726, 3.792, 5.491], [10.164, 8.204, 6.939], [1.149, 6.389, 10.23], [7.44, 0.444, 13.588], [3.932, 0.595, 17.265], [8.84, 3.134, 11.849], [7.624, 4.59, 7.909], [2.209, 9.646, 10.887], [6.484, 2.903, 13.614], [2.142, 2.202, 16.325], [2.916, 1.57, 10.261], [8.337, 10.475, 8.169], [10.288, 6.881, 9.481], [7.386, 8.302, 9.218], [1.571, 3.728, 9.482], [8.19, 9.372, 11.528], [5.408, 3.419, 7.773], [9.9, 5.67, 8.475], [4.36, 10.093, 14.138], [6.34, 1.438, 12.92], [10.489, 1.35, 7.758], [3.357, 1.663, 6.477], [2.124, 2.934, 10.77], [8.288, 2.269, 6.838], [0.936, 2.452, 11.733], [2.719, 4.284, 11.535], [3.967, 4.754, 17.093], [7.829, 7.979, 10.75], [9.252, 4.658, 5.987], [2.946, 2.609, 7.758], [0.332, 9.541, 6.326], [4.882, 0.812, 13.162], [2.288, 4.052, 8.087], [7.985, 3.82, 6.519], [8.599, 2.178, 9.473], [7.741, 2.727, 10.717], [4.647, 9.438, 7.558], [2.819, 10.475, 9.659], [0.233, 6.815, 6.304], [1.908, 10.267, 8.276], [6.268, 4.406, 8.762], [8.918, 1.454, 8.076], [4.84, 5.424, 6.155], [2.35, 5.925, 11.235], [10.433, 8.205, 8.554], [3.775, 6.516, 10.794], [6.699, 3.9, 10.238], [7.622, 9.087, 7.833], [9.228, 7.145, 10.661], [4.16, 0.255, 6.705], [5.475, 5.844, 8.729], [10.072, 2.301, 12.541], [4.175, 7.852, 7.311], [10.364, 5.351, 6.943], [8.543, 8.26, 6.78], [1.026, 4.237, 7.086], [3.922, 5.471, 15.635], [2.047, 6.665, 12.662], [4.233, 2.712, 5.561], [6.747, 1.612, 11.366], [5.255, 3.833, 6.176], [0.032, 0.509, 16.56], [6.694, 0.752, 24.448], [6.681, 2.375, 20.276], [6.697, 4.252, 24.458], [1.442, 0.75, 24.449], [0.306, 2.599, 18.663], [2.738, 9.493, 24.08], [4.122, 8.747, 13.284], [6.466, 6.132, 20.079], [9.464, 2.5, 22.689], [5.486, 7.741, 20.837], [0.874, 4.14, 20.917], [7.878, 0.502, 19.864], [9.135, 7.752, 24.501], [6.742, 5.999, 22.497], [1.506, 2.337, 20.313], [5.92, 4.26, 20.648], [6.739, 9.502, 22.491], [1.487, 5.939, 20.409], [5.49, 0.669, 20.886], [4.547, 4.377, 14.559], [5.589, 9.654, 18.659], [6.743, 2.508, 22.495], [5.56, 6.795, 18.361], [9.298, 4.222, 18.27], [1.49, 5.996, 22.497], [2.741, 2.496, 24.082], [6.694, 7.753, 24.45], [6.71, 9.454, 20.357], [8.41, 2.942, 19.587], [7.99, 9.499, 24.075], [4.21, 9.495, 22.689], [0.076, 0.75, 22.975], [7.991, 2.498, 24.079], [10.112, 9.52, 18.975], [7.991, 5.999, 24.082], [2.739, 5.994, 24.084], [0.076, 7.749, 22.976], [3.884, 7.746, 24.507], [2.042, 10.352, 16.548], [3.889, 4.244, 24.509], [0.104, 4.648, 16.726], [5.325, 7.746, 22.979], [7.896, 7.773, 20.025], [4.213, 5.996, 22.696], [9.269, 9.177, 15.985], [1.442, 7.746, 24.452], [0.079, 4.249, 22.979], [5.635, 1.923, 18.579], [1.29, 9.715, 20.322], [9.135, 0.746, 24.5], [9.462, 9.5, 22.683], [3.383, 5.968, 19.954], [3.883, 0.741, 24.502], [1.493, 2.506, 22.495], [3.206, 8.986, 19.939], [0.439, 7.777, 20.811], [0.093, 0.863, 20.76], [3.7, 7.532, 18.745], [5.33, 4.248, 22.983], [8.064, 10.457, 17.138], [9.412, 1.024, 18.553], [5.559, 2.391, 16.029], [4.215, 2.499, 22.695], [1.489, 9.497, 22.493], [9.138, 4.247, 24.503], [5.324, 0.746, 22.977], [7.61, 7.978, 15.954], [9.643, 7.56, 19.107], [1.446, 4.249, 24.457], [2.88, 8.399, 17.039], [9.463, 5.999, 22.693], [3.203, 2.583, 19.188], [5.432, 9.991, 15.364], [4.978, 6.694, 15.572], [4.922, 6.649, 12.632], [1.864, 0.224, 18.611], [6.953, 4.689, 15.601], [9.795, 7.482, 17.106], [8.912, 2.548, 17.049], [1.668, 8.874, 12.864], [7.738, 5.583, 18.372], [1.297, 7.048, 16.556], [1.555, 7.0, 18.566], [3.814, 2.759, 17.297], [9.332, 9.206, 13.978], [2.67, 0.751, 20.944], [10.116, 5.645, 19.471], [0.18, 2.73, 16.025], [6.069, 0.411, 16.966], [2.848, 10.449, 14.659], [0.85, 8.753, 15.566], [6.707, 6.437, 16.629], [3.94, 0.478, 19.398], [2.423, 5.938, 15.342]]}, "structure_after_r2SCAN": {"cell_angstrom": [10.5, 10.5, 30.0], "elements": "O O Si O O Si O Si Si O O O Si O O O O O O O O O O Si O O O O O Si Si O Si Si O O O O Si O O O O Si Si O Si Si Si O O Si Si O Si O O O Si O O O Si O Si O O Si O O O Si O O Hf O O O Hf O Hf O O O O O O Hf O O Hf O O O O O Hf O Hf O Hf O Hf O Hf Hf O Hf Hf Hf O Hf O O Hf O O Hf O Hf O Hf O O O O O O O O Hf Hf O Hf O O O O Hf O Hf O O O O O O Nd O O O O Nd O Zr O Zr O O O Zr Zr O O Zr Zr O", "tags": "10111001000001111011110001100110010111100010001010000010110100100001101012122121121112211211112112221122221222212121212211221221111211122221121211111111111111111111111", "positions_angstrom": [[6.707, 7.14, 11.587], [4.267, 9.809, 9.099], [8.448, 9.991, 12.886], [10.286, 2.629, 13.963], [9.76, 0.434, 12.69], [1.011, 0.326, 7.052], [6.202, 9.382, 7.179], [5.684, 3.374, 14.819], [4.406, 6.244, 7.521], [1.91, 1.123, 5.951], [3.037, 5.492, 7.912], [6.726, 3.792, 5.491], [10.164, 8.204, 6.939], [1.104, 6.382, 10.325], [7.231, 0.39, 13.454], [3.658, 0.351, 17.1], [8.637, 2.832, 11.93], [7.624, 4.59, 7.909], [2.172, 9.564, 10.827], [6.254, 2.789, 13.439], [1.9, 1.943, 16.215], [2.866, 1.52, 10.271], [8.337, 10.475, 8.169], [10.288, 6.881, 9.481], [7.386, 8.302, 9.218], [1.614, 3.752, 9.501], [8.126, 9.346, 11.47], [5.408, 3.419, 7.773], [9.9, 5.67, 8.475], [4.164, 9.978, 13.927], [6.133, 1.336, 12.726], [10.489, 1.35, 7.758], [3.357, 1.663, 6.477], [1.932, 2.793, 10.761], [8.288, 2.269, 6.838], [0.623, 2.103, 11.403], [2.241, 4.048, 11.793], [3.801, 4.502, 16.889], [7.782, 7.928, 10.733], [9.252, 4.658, 5.987], [2.946, 2.609, 7.758], [0.332, 9.541, 6.326], [4.668, 0.719, 12.988], [2.288, 4.052, 8.087], [7.985, 3.82, 6.519], [8.599, 2.178, 9.473], [7.628, 2.614, 10.673], [4.647, 9.438, 7.558], [2.807, 10.442, 9.651], [0.233, 6.815, 6.304], [1.908, 10.267, 8.276], [6.268, 4.406, 8.762], [8.918, 1.454, 8.076], [4.84, 5.424, 6.155], [2.224, 5.675, 11.324], [10.433, 8.205, 8.554], [3.728, 5.918, 10.813], [6.684, 3.875, 10.234], [7.622, 9.087, 7.833], [9.2, 7.123, 10.652], [4.16, 0.255, 6.705], [5.475, 5.844, 8.729], [9.959, 2.06, 12.493], [4.175, 7.852, 7.311], [10.364, 5.351, 6.943], [8.543, 8.26, 6.78], [1.026, 4.237, 7.086], [3.643, 5.218, 15.428], [2.115, 6.57, 12.693], [4.233, 2.712, 5.561], [6.538, 1.499, 11.17], [5.255, 3.833, 6.176], [-0.246, 0.283, 16.415], [6.354, 0.479, 24.28], [6.357, 2.102, 20.112], [6.357, 3.978, 24.29], [1.102, 0.477, 24.28], [0.001, 2.346, 18.5], [2.398, 9.219, 23.911], [3.979, 8.656, 13.04], [6.143, 5.868, 19.923], [9.124, 2.226, 22.521], [5.136, 7.472, 20.67], [0.538, 3.878, 20.759], [7.54, 0.241, 19.763], [8.795, 7.478, 24.332], [6.402, 5.725, 22.328], [1.184, 2.084, 20.142], [5.608, 3.988, 20.494], [6.398, 9.228, 22.323], [1.148, 5.684, 20.239], [5.141, 0.409, 20.724], [4.269, 4.134, 14.36], [5.247, 9.372, 18.514], [6.403, 2.235, 22.326], [5.21, 6.5, 18.23], [8.965, 3.972, 18.076], [1.15, 5.723, 22.328], [2.4, 2.222, 23.914], [6.354, 7.48, 24.281], [6.375, 9.186, 20.194], [8.084, 2.663, 19.402], [7.65, 9.225, 23.906], [3.87, 9.221, 22.521], [-0.264, 0.476, 22.806], [7.651, 2.224, 23.91], [9.752, 9.241, 18.762], [7.651, 5.725, 23.913], [2.399, 5.72, 23.916], [-0.264, 7.475, 22.807], [3.544, 7.472, 24.338], [1.782, 10.134, 16.364], [3.548, 3.971, 24.34], [-0.181, 4.393, 16.617], [4.985, 7.473, 22.81], [7.564, 7.522, 19.9], [3.873, 5.723, 22.527], [9.006, 8.974, 15.975], [1.102, 7.472, 24.283], [-0.261, 3.976, 22.811], [5.328, 1.672, 18.415], [0.945, 9.441, 20.125], [8.795, 0.473, 24.331], [9.122, 9.227, 22.515], [3.042, 5.698, 19.794], [3.543, 0.467, 24.334], [1.153, 2.232, 22.327], [2.876, 8.74, 19.833], [0.072, 7.511, 20.64], [-0.242, 0.598, 20.571], [3.382, 7.302, 18.637], [4.99, 3.975, 22.814], [7.768, 10.311, 17.049], [9.066, 0.805, 18.43], [5.293, 2.151, 15.852], [3.875, 2.225, 22.527], [1.149, 9.224, 22.324], [8.798, 3.974, 24.334], [4.984, 0.473, 22.808], [7.246, 7.862, 16.163], [9.281, 7.266, 18.916], [1.106, 3.975, 24.288], [2.632, 8.163, 16.897], [9.123, 5.726, 22.524], [2.887, 2.31, 19.034], [5.211, 9.802, 15.156], [4.68, 6.469, 15.308], [4.829, 6.592, 12.561], [1.564, -0.085, 18.424], [6.652, 4.481, 15.492], [9.542, 7.187, 16.919], [8.625, 2.321, 16.876], [1.583, 8.732, 12.729], [7.447, 5.389, 18.248], [1.037, 6.845, 16.393], [1.254, 6.806, 18.423], [3.578, 2.522, 17.158], [8.825, 8.926, 14.029], [2.309, 0.483, 20.776], [9.826, 5.38, 19.275], [-0.053, 2.498, 15.913], [5.777, 0.145, 16.808], [2.631, 10.237, 14.466], [0.596, 8.566, 15.409], [6.341, 6.227, 16.519], [3.601, 0.211, 19.233], [2.111, 5.619, 15.27]]}, "notes_on_the_results": {"known_limit": "Where our DFT code holds a lanthanide's 4f shell in the core, it uses pslibrary's PAW files with an added f projector. That projector was set by agreement with VASP, so a repeat in VASP isn't wholly independent. "}, "run_times": ["melt and quench of 2 cells with the learned potential PET-MAD, 64 runs (167 atoms): 2,151 to 5,577 s each on 4 vCPUs (AMD EPYC, Intel Xeon).", "r²SCAN relaxation in our DFT code, 128 runs (167 atoms): 138 to 775 s each on 16 vCPUs (AMD EPYC, Intel Xeon).", "HSE06 single point in our DFT code, 4 runs (167 atoms): 468 to 963 s each on 16 vCPUs (AMD EPYC, Intel Xeon)."]}